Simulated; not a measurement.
{"property": "core-level binding energies and their shifts (XPS)", "surface": "bare monoclinic ZrO₂(-111)", "species": "SiH3(NSi2H6) (trisilylamine), adsorbed whole. Its N is bonded to 1 Zr of the surface; 1 of its Si is bonded to 1 O of the surface; 1 of its H is bonded to 1 Zr of the surface.", "structure_from": "r²SCAN+rVV10 in our DFT code relaxed it, after a search with a learned potential. It's the lowest structure found in which the adsorbate stays whole, but the search also met a lower product of a reaction. In that functional it lies at -1.60 eV from the clean slab and the free adsorbate.", "series": ["Core levels after adsorption of the monoaminosilanes on bare monoclinic ZrO₂(-111), changing the amino group", "Core levels after adsorption of SiH3(NSi2H6) on bare oxides, changing the oxide", "Core levels after adsorption of SiH3(NSi2H6) on monoclinic ZrO₂(-111), changing how the surface is ended"], "slab": "The slab was cut from the bulk crystal, with 3 trilayers, of which the lowest is held. Its back is bare and relaxed. Here its cell has 72 O, 36 Zr, 3 Si, 9 H and N in all, on 1.33 nm², which makes 0.75 of the added species per nm².", "definition": "A binding energy is the energy that takes one electron out of that atom's core shell, with the other electrons relaxed and the nuclei held, as in the main line of an X-ray photoelectron spectrum (XPS). It counts from the clean face's vacuum level, with the substrate's own lines held where they are on the clean face, as spectra are aligned in practice. A measured spectrum counts from the sample's Fermi level, and so lies several eV lower, so it's the distances between the lines here, the substrate's included, that compare with one. A shift is this line less the other, so that a positive one is a higher binding energy. Its initial-state part is the change in the depth of the shell's Kohn–Sham level without a hole, and its final-state part is the rest, which is negative where the hole is better screened. Satellites, multiplets and vibrations are left out.", "method": "Plane-wave PAW DFT in VASP 6.6.1, in r²SCAN, HSE06 and PBEsol, all on that one structure, with a cutoff of 450 eV, real-space projectors, Gaussian smearing of 0.05 eV, the Γ point, and the Coulomb kernel cut off across the vacuum. The PAW files are O, Zr_sv, Si_GW, H and N_GW. Each energy is the difference of two self-consistent total energies, with and without the hole (ΔSCF). The hole is spherical and has no spin, and the rest of the core is frozen. The runs have no spin. The electron leaves the slab. Our own classical correction turns the thin slab, with a hole in every cell, into a thick solid with one hole. It treats the hole as a charge in a layered dielectric (after Komsa and Pasquarello, Phys. Rev. Lett. 110, 095505, 2013), whose permittivity is the slab's own answer to a field in r²SCAN. With a hole the bands' fillings are held, with few or no empty bands, so VASP's warnings of too few bands and of their order are expected. The energy is minimised until a step gains under 3 meV, or for at most 16 steps (twice, if those still gain over 30), in PBEsol from the ground state's orbitals, and then in each other functional from the last one's. That aims at the state which grows out of the ground state, though where the hole pulls an empty level down, electrons can drift into it. Charges are Bader's, from critic2, and count the hole's own. They're only a rough guide to a shift, since a hole makes its atom's basin swell, and the border between two atoms of one element moves easily. So a species' gain of Bader electrons overstates what the hole draws from the slab, most of all where its atom is bonded to the surface. A bond here is a distance within about 0.4 Å of the sum of two covalent radii.", "scale": "The calculation gives only differences, so each functional is made to match one measured line of each element, which no shift depends on: Si 2p3/2 at 107.1 eV in SiH4 gas (our estimate from the 107.3 eV that Ozaki et al., 2016 give for Si 2p, which we take for the doublet's centre); N 1s at 405.52 eV in NH3 gas (as given by Jana and Herbert, 2023); Zr 3d5/2 at 178.8 eV from the Fermi level in zirconium (as given by the X-Ray Data Booklet), with HSE06 made to match r²SCAN on ZrCl4 gas instead; O 1s at 539.9 eV in H2O gas (as given by Ozaki et al., 2016). ", "known_errors": "Our lab check was on OH, water and small molecules on oxides, half of them on TiO₂. r²SCAN missed 14 measured shifts between two lines of one element in one sample by 0.30 eV on average, or 11% of their mean size (HSE06 by 0.31 eV and PBEsol by 0.29 eV), and by 1.1 at most, and had the right sign in 14 of the 14 of 0.2 eV or more. It missed 4 distances between lines of unlike elements by 0.34 eV on average, or 0.16% (HSE06 by 0.26 eV and PBEsol by 0.53 eV), and by 0.5 at most. That met our own marks. It had no case like this one, with such a species on this sort of substrate, so these values' errors may be larger. A transition metal's own line in a compound is less sure: r²SCAN missed 6 measured shifts of Ti, Cr, Fe and Co between gases by 0.45 eV on average, or 18% (HSE06 by 0.30 eV). The scale of Zr is set in a metallic crystal, and carries over to other materials less well. On such scales r²SCAN's binding energies of gases were off from measurements by -0.1 to +0.1 eV for Sn, -1.2 to -0.3 eV for Ti, -1.1 to -0.3 eV for Cr, +0.3 to +0.4 eV for Fe and +0.2 to +0.9 eV for Co (at most 0.3%), and no other element was tested. A distance between such a line and another element's has that error too, and shifts between like compounds should be surer. On the molecules by which we chose the PAW files, r²SCAN's shifts differed on average from those of all-electron PySCF, whose whole core relaxes, by 0.18 eV for Si (7%; 6 molecules; 0.11 eV in the final-state part alone), 0.04 eV for N (1%; 8 molecules; 0.02 eV in the final-state part alone), 0.05 eV for Zr (2%; 4 molecules; 0.05 eV in the final-state part alone) and 0.03 eV for O (2%; 8 molecules; 0.05 eV in the final-state part alone). In tests on a few insulators and semiconductors, a line moved by 0.03 eV on average and 0.16 at most with the holes twice as far apart, at the same coverage (21 holes, in PBEsol); by 0.03 eV on average and 0.10 at most with a thicker slab (9 holes, in PBEsol); by 0.01 eV on average and 0.08 at most with a finer k-mesh (15 holes, in PBEsol); by 0.03 eV on average and 0.13 at most with a cutoff of 600 eV and exact projectors (9 holes, in r²SCAN). Between our thin slabs of one compound, the distance of the substrate's own lines from each other varies by up to about 0.4 eV (0.7 in SrTiO₃). No shift of a surface species from a free molecule was checked against measurements, and such a one also has the error of the face's vacuum level. The lines are for this coverage, and include the field of the species in the other cells. In three PBEsol tests outside metals, a quarter of the coverage moved a line by 0.14 to 0.37 eV, or 14 to 27% of the species' change to the vacuum level. A line also depends on its structure: bonds 0.02 Å shorter moved one molecule's Hf 4f by 0.22 eV.", "substrate": {"about": "Its own lines are of a hole on one atom near the clean slab's middle, which is only 4 Å under its outermost atoms, moved by their initial-state shifts to the mean of that element's atoms there.", "binding_energy_eV": {"Zr 3d5/2": {"r²SCAN": 186.73, "HSE06": 186.76, "PBEsol": 186.43}, "O 1s": {"r²SCAN": 535.15, "HSE06": 535.18, "PBEsol": 535.34}}, "standard_deviation_of_those_atoms'_levels_in_r²SCAN_eV": {"Zr": 0.09, "O": 0.29}, "electronic_permittivity_in_the_slab's_middle_in_r²SCAN": 4.9, "change_of_the_vacuum_level_from_the_clean_face's_in_r²SCAN_eV": 0.23}, "lines": [{"line": "Si 2p3/2", "atom": "Si1", "which_is": "Si in SiH3(NSi2H6), bonded to 3 H and N, and to O of the surface", "atoms_like_it_with_itself": 1, "bond_lengths_ang": {"H": [1.49, 1.52, 1.58], "N": [1.93], "surface O": [1.72]}, "height_over_the_clean_face's_outermost_heavy_atom_ang": 1.2, "binding_energy_eV": {"r²SCAN": 105.7, "HSE06": 105.77, "PBEsol": 105.61}, "shifts": [{"from": "free SiH3(NSi2H6)'s Si bonded to 3 H and N", "eV": {"r²SCAN": -1.46, "HSE06": -1.39, "PBEsol": -1.5}, "initial-state_part_in_r²SCAN_eV": 0.17, "final-state_part_in_r²SCAN_eV": -1.63}], "in_r²SCAN": {"bader_charge_without_and_with_the_hole_e": [2.84, 2.24], "species'_gain_of_bader_electrons_with_the_hole": 0.34, "correction_for_the_hole's_images_already_included_eV": 2.51}}, {"line": "N 1s", "atom": "N2", "which_is": "N in SiH3(NSi2H6), bonded to 3 Si, and to Zr of the surface", "atoms_like_it_with_itself": 1, "bond_lengths_ang": {"Si": [1.76, 1.76, 1.93], "surface Zr": [2.37]}, "height_over_the_clean_face's_outermost_heavy_atom_ang": 1.4, "binding_energy_eV": {"r²SCAN": 402.39, "HSE06": 402.46, "PBEsol": 402.56}, "shifts": [{"from": "free SiH3(NSi2H6)'s N bonded to 3 Si", "eV": {"r²SCAN": -1.48, "HSE06": -1.41, "PBEsol": -1.45}, "initial-state_part_in_r²SCAN_eV": 0.09, "final-state_part_in_r²SCAN_eV": -1.57}], "in_r²SCAN": {"bader_charge_without_and_with_the_hole_e": [-2.24, -1.72], "species'_gain_of_bader_electrons_with_the_hole": 0.22, "correction_for_the_hole's_images_already_included_eV": 2.58}}, {"line": "Si 2p3/2", "atom": "Si3", "which_is": "Si in SiH3(NSi2H6), bonded to 3 H and N", "atoms_like_it_with_itself": 2, "bond_lengths_ang": {"H": [1.48, 1.49, 1.49], "N": [1.76]}, "height_over_the_clean_face's_outermost_heavy_atom_ang": 2.4, "binding_energy_eV": {"r²SCAN": 105.91, "HSE06": 105.95, "PBEsol": 105.85}, "shifts": [{"from": "free SiH3(NSi2H6)'s Si bonded to 3 H and N", "eV": {"r²SCAN": -1.25, "HSE06": -1.2, "PBEsol": -1.26}, "initial-state_part_in_r²SCAN_eV": -0.05, "final-state_part_in_r²SCAN_eV": -1.2}], "in_r²SCAN": {"bader_charge_without_and_with_the_hole_e": [2.73, 2.02], "species'_gain_of_bader_electrons_with_the_hole": 0.16, "range_of_the_like_atoms'_initial-state_shifts_from_this_one_eV": [0.0, 0.18], "correction_for_the_hole's_images_already_included_eV": 2.7}}, {"line": "Zr 3d5/2", "atom": "Zr4", "which_is": "surface Zr bonded to 6 O, and to N of the species", "atoms_like_it_with_itself": 1, "bond_lengths_ang": {"O": [2.07, 2.1, 2.17, 2.19, 2.2, 2.23], "species N": [2.37]}, "height_over_the_clean_face's_outermost_heavy_atom_ang": -0.9, "binding_energy_eV": {"r²SCAN": 186.66, "HSE06": 186.69, "PBEsol": 186.33}, "shifts": [{"from": "the substrate's own line", "eV": {"r²SCAN": -0.07, "HSE06": -0.07, "PBEsol": -0.09}, "initial-state_part_in_r²SCAN_eV": -0.07, "final-state_part_in_r²SCAN_eV": 0.0}], "in_r²SCAN": {"bader_charge_without_and_with_the_hole_e": [2.65, 2.67], "correction_for_the_hole's_images_already_included_eV": 2.3}}, {"line": "O 1s", "atom": "O5", "which_is": "surface O bonded to 2 Zr, and to Si of the species", "atoms_like_it_with_itself": 1, "bond_lengths_ang": {"Zr": [2.09, 2.2], "species Si": [1.72]}, "height_over_the_clean_face's_outermost_heavy_atom_ang": 0.0, "binding_energy_eV": {"r²SCAN": 535.14, "HSE06": 535.13, "PBEsol": 535.3}, "shifts": [{"from": "the substrate's own line", "eV": {"r²SCAN": -0.01, "HSE06": -0.05, "PBEsol": -0.03}, "initial-state_part_in_r²SCAN_eV": -0.49, "final-state_part_in_r²SCAN_eV": 0.48}], "in_r²SCAN": {"bader_charge_without_and_with_the_hole_e": [-1.45, -0.88], "correction_for_the_hole's_images_already_included_eV": 2.35}}, {"line": "Zr 3d5/2", "atom": "Zr6", "which_is": "surface Zr bonded to 6 O and H", "atoms_like_it_with_itself": 1, "bond_lengths_ang": {"O": [2.1, 2.12, 2.15, 2.15, 2.16, 2.18], "H": [2.16]}, "height_over_the_clean_face's_outermost_heavy_atom_ang": -1.3, "binding_energy_eV": {"r²SCAN": 186.68, "HSE06": 186.72, "PBEsol": 186.35}, "shifts": [{"from": "the substrate's own line", "eV": {"r²SCAN": -0.05, "HSE06": -0.04, "PBEsol": -0.08}, "initial-state_part_in_r²SCAN_eV": 0.03, "final-state_part_in_r²SCAN_eV": -0.08}], "in_r²SCAN": {"bader_charge_without_and_with_the_hole_e": [2.61, 2.62], "correction_for_the_hole's_images_already_included_eV": 2.24}}], "agreement_of_the_functionals": {"shifts_whose_sign_they_agree_on": 3, "shifts_whose_sign_they_disagree_on": 0, "other_shifts_within_0.1_eV_of_zero_in_one_or_more": 3, "their_mean_span": "0.06 eV, or 8% of the shifts' mean size"}, "clean_face's_top_atoms'_binding_energies_in_r²SCAN_eV": ["O bonded to 2 Zr, 0.0 Å deep: 534.21", "Zr bonded to 6 O, 1.4 Å deep: 186.75", "O bonded to 3 Zr, 0.4 Å deep: 534.88", "Zr bonded to 7 O, 1.4 Å deep: 186.50", "O bonded to 4 Zr, 2.1 Å deep: 535.05", "O bonded to 3 Zr, 0.9 Å deep: 534.73", "O bonded to 3 Zr, 2.5 Å deep: 534.99"], "structure": {"about": "In Å, with z along the outward normal. The atoms with lines are numbered, and the rest of the species and the slab's nearest atoms follow.", "cell_ang": [[11.97, 0.0, 0.0], [-4.981, 11.115, 0.0], [0.0, 0.0, 23.0]], "atoms": ["Si1 0.00 0.00 0.00", "N2 -1.92 -0.01 0.23", "Si3 -2.56 -1.34 1.19", "Zr4 -2.13 -0.41 -2.10", "O5 -0.29 -1.21 -1.18", "Zr6 1.22 1.73 -2.54", "H -4.02 -1.50 0.95", "H -2.37 -1.04 2.63", "H -1.84 -2.60 0.86", "Si -2.40 1.57 0.83", "H 0.58 -0.72 1.16", "H 1.29 0.44 -0.81", "H -0.04 1.44 0.48", "H -1.83 1.80 2.18", "H -1.89 2.73 0.01", "H -3.87 1.67 0.90", "O -1.10 -1.32 -3.65", "Zr 0.68 -2.20 -2.74", "O -0.78 1.20 -2.23", "O 1.66 -0.25 -3.18", "O 2.41 3.34 -3.32", "O 3.23 1.37 -1.85", "O 0.08 3.54 -2.28", "O -3.88 -0.38 -3.36", "O 0.83 1.69 -4.69", "O -3.21 1.46 -1.76", "O -3.22 -2.32 -1.73", "Zr -1.96 3.02 -2.34", "O -0.56 -3.79 -2.25", "O 2.50 -2.26 -1.68", "O -2.56 5.11 -1.74", "Zr 3.70 -0.68 -2.37", "O 5.85 2.41 -1.23", "Zr 1.99 -0.13 -5.26", "Zr -5.11 -1.95 -2.63", "Zr 2.14 3.32 -5.47", "Zr 4.31 3.28 -2.12", "Zr 1.29 5.23 -2.62", "O 3.28 1.45 -5.42"]}, "run_times": ["the ground state of a slab in VASP, in PBEsol and then r²SCAN and then HSE06, with its answer to a field (121 atoms): 2,381 s on 16 vCPUs (AMD EPYC).", "a core hole of a slab in VASP, in PBEsol and then r²SCAN and then HSE06, 6 runs (121 atoms): 1,281 to 3,880 s each on 16 vCPUs (AMD EPYC, Intel Xeon)."]}